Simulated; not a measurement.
{"material": "amorphous LaAlO₃", "defect": "interstitial O", "method": "These results are calculated by density functional theory, in the hybrid HSE06 unless a key names another functional. The film is modelled by 6 periodic cells, with no surface, which were chosen from 8 for a low energy and a wide gap. First the learned potential PET-MAD-S 1.6 quenched them from the melt at about 60 K/ps, with springs to keep hot anions from pairing. r²SCAN then aged each by keeping whichever of over 100 local disturbances lowered it, and r²SCAN+rVV10 relaxed it to zero stress. Plain r²SCAN then relaxed its atoms once more. Each site is a random hollow of a cell. The film only relaxes about the defect, and isn't melted or annealed with it. The search can move the defect by a bond or more, and to another place at each charge. Our plane-wave PAW DFT code relaxed each charge at fixed volume and spin, first in r²SCAN (500 eV) from distorted starts and from the neighbouring charges' structures, and then in HSE06 (450 eV) from the best of those, at the k-point (¼, ¼, ¼), with Γ too for the band edges. Spin–orbit coupling and zero-point motion are left out. Charged cells have Kumagai and Oba's correction, and vertical levels that of Gake et al., both in our own code, with the film's dielectric constants from perturbation theory in r²SCAN, at Γ in one to three of its cells.", "known_error": "In our tests, mostly on vacancies, H and main-group guests in oxides and nitrides, a site's thermodynamic level in HSE06 moved by 0.05 eV in VASP at the same structures (root mean square), by 0.2 in a cell four times as large, and by 0.2 with 60% more starts, which moved a mean of six sites by 0.1. Most hardly moved, and a few by 1 eV or more. Those starts moved HSE06's vertical levels by 0.4 eV, and formation energies in both HSE06 and r²SCAN by 0.2, apart from two sites in Si₃N₄. Where we compared them, HSE06's gaps of such cells lay from about 1.5 eV under measured ones (SiO₂ and AlN) to about 1 over (Nb₂O₅), so whether a level near an edge is in a real film's gap isn't settled.", "check_against_measurements": "In HSE06, eleven vertical levels in amorphous oxides were 0.9 eV from measured absorption, photoemission and detrapping energies (root mean square), which misses our bar of 0.6, though an absorption also has the attraction that these leave out. The error in a change was 1.2 eV, against 2.1 for predicting none. HSE06's thermodynamic levels in two silicate glasses failed against redox potentials in melts: under 80% of pairs were in order, and changes were worse than predicting none. A melt compensates each charge and these cells don't, and the errors follow the defect's charge, by about 1 eV for each unit.", "definitions": "A level is the Fermi level at which two relaxed charges are equal in energy, whatever barrier lies between them. A vertical level keeps the atoms of its first charge, and has no attraction between electron and hole. Each method's edges are its own highest filled and lowest empty levels of the same cell with nothing added. They can be tail states, and they and the film's own traps can lie on the miscoordinated atoms that a fast quench leaves. U is the level at which a charge gains an electron less that at which it loses one. It is given only at sites where every carrier is on or beside the defect, so its mean needn't be the difference of the mean levels. A carrier counts as spread if under about half of it lies in a sphere of 15 atoms' volume. So small a cell can't hold a shallow, hydrogen-like state. A state with no unpaired electron is spin-restricted. Each method has its own state of each charge, which is the lowest that it found, except that one with a spread carrier has to be 0.7 eV lower to count, and one with a carrier trapped elsewhere 0.5 eV. Charges that weren't tried can be lower, as the film itself can trap further carriers. A bond is any contact within 0.45 Å of the covalent radii's sum that no third atom bridges at over 80°. Formation energies have the Fermi level at the method's own valence edge, and exchange atoms with O₂ molecules. They leave out what the glass itself gained, where undoing the defect shows a gain. An atom's spin or share is that in its Voronoi cell.", "charges_tried": ["+1", "0", "−1", "−2"], "site": "2 of 6", "place_angstrom": [4.56, 1.2, 9.16], "the_host_cells_atoms_by_number_of_bonds_in_r2scan": {"Al": {"4": 21}, "La": {"6": 4, "7": 9, "8": 5, "9": 3}, "O": {"3": 17, "4": 43, "5": 3}}, "structure_before_relaxing_made_from_the_r2scan_host": {"lattice_angstrom": [[11.411, -0.065, 0.473], [-0.072, 11.292, -0.058], [0.481, -0.054, 11.593]], "positions_angstrom": {"Al1": [11.92, 5.52, 1.99], "Al2": [7.65, 8.76, 8.84], "Al3": [3.62, 9.73, 10.02], "Al4": [2.26, 4.85, 5.57], "Al5": [9.8, 1.09, 1.59], "Al6": [4.79, 3.87, 7.69], "Al7": [2.15, 7.43, 3.64], "Al8": [1.24, 0.4, 2.74], "Al9": [10.94, 6.61, 10.83], "Al10": [7.54, 11.59, 9.66], "Al11": [1.24, 2.41, 1.08], "Al12": [5.51, 10.56, 7.52], "Al13": [8.91, 5.59, 6.35], "Al14": [5.72, 2.47, 2.83], "Al15": [5.04, 7.95, 3.65], "Al16": [11.21, 4.38, 7.81], "Al17": [11.03, 9.11, 3.89], "Al18": [5.98, 10.92, 4.45], "Al19": [9.51, 6.64, 3.52], "Al20": [9.07, 0.08, 4.43], "Al21": [2.03, 7.95, 8.75], "La22": [8.03, 2.12, 7.08], "La23": [11.22, 7.58, 7.05], "La24": [10.89, 3.4, 4.6], "La25": [10.33, 2.48, 10.2], "La26": [11.61, 0.79, 6.89], "La27": [2.59, 9.81, 5.88], "La28": [4.68, 11.22, 0.88], "La29": [6.4, 4.93, 4.74], "La30": [2.49, 4.85, 9.91], "La31": [4.94, 7.1, 7.62], "La32": [2.52, 1.21, 9.29], "La33": [8.25, 9.52, 1.08], "La34": [7.91, 5.55, 9.33], "La35": [8.18, 4.66, 1.39], "La36": [7.71, 8.44, 5.52], "La37": [4.89, 7.22, 0.02], "La38": [5.85, 3.12, 10.69], "La39": [0.9, 8.65, 0.45], "La40": [3.65, 1.87, 5.25], "La41": [10.57, 10.08, 9.61], "La42": [3.56, 4.71, 2.23], "O43": [9.11, 0.75, 8.87], "O44": [8.82, 0.12, 2.7], "O45": [9.65, 6.81, 5.29], "O46": [10.56, 2.89, 7.22], "O47": [4.68, 3.48, 3.88], "O48": [9.83, 9.89, 4.88], "O49": [9.22, 5.48, -0.69], "O50": [0.68, 5.33, 6.11], "O51": [7.92, 3.22, 9.22], "O52": [4.08, 0.08, 10.56], "O53": [10.43, 5.29, 2.9], "O54": [11.34, 1.49, 2.53], "O55": [7.36, 6.26, 6.75], "O56": [5.52, 7.23, 5.2], "O57": [8.68, 4.12, 5.49], "O58": [3.75, 9.01, 11.64], "O59": [9.81, 11.26, 0.18], "O60": [1.78, 3.25, 4.93], "O61": [10.53, 8.25, 11.41], "O62": [6.6, 7.56, 9.55], "O63": [9.93, 1.41, 5.13], "O64": [9.84, 5.5, 7.81], "O65": [6.07, 9.25, 0.84], "O66": [1.69, 0.32, 4.42], "O67": [11.75, 6.11, 0.35], "O68": [5.41, 0.83, 3.42], "O69": [0.8, 8.3, 4.4], "O70": [10.1, 8.11, 2.78], "O71": [1.58, 6.9, 2.04], "O72": [3.97, 3.02, 9.0], "O73": [4.21, 9.69, 8.34], "O74": [3.37, 7.13, 9.54], "O75": [4.88, 10.88, 5.86], "O76": [2.4, 1.2, 1.7], "O77": [0.5, 7.11, 8.93], "O78": [2.4, 7.83, 7.04], "O79": [4.92, 2.62, 1.3], "O80": [9.18, 8.35, 8.1], "O81": [8.06, 9.93, 10.06], "O82": [2.54, 0.83, 6.97], "O83": [7.84, 6.34, 3.25], "O84": [6.92, 0.94, 11.19], "O85": [3.41, 8.65, 3.8], "O86": [6.45, 0.52, 8.38], "O87": [5.79, 3.03, 6.52], "O88": [11.96, 4.01, 9.31], "O89": [1.6, 2.62, 10.98], "O90": [6.64, 9.19, 7.42], "O91": [9.86, 2.6, 12.53], "O92": [7.56, -0.02, 5.32], "O93": [5.54, 5.1, 8.67], "O94": [6.94, 5.09, 11.51], "O95": [2.67, 5.9, 4.26], "O96": [6.22, 9.33, 3.75], "O97": [4.9, 6.7, 2.41], "O98": [0.39, 9.89, 7.0], "O99": [1.85, 9.47, 9.71], "O100": [3.58, 5.05, -0.03], "O101": [11.72, 0.84, 9.28], "O102": [1.25, 4.02, 1.84], "O103": [11.96, 10.05, 2.72], "O104": [3.56, 4.73, 6.75], "O105": [7.18, 3.36, 3.02], "O106": [4.56, 1.2, 9.16]}}, "gap_in_hse06_ev": 5.29, "gap_in_r2scan_ev": 4.23, "levels": [{"charges": "+1/0", "above_valence_edge_in_hse06_ev": 0.84, "below_conduction_edge_in_hse06_ev": 4.45, "above_valence_edge_in_r2scan_ev": 0.2}, {"charges": "0/−1", "above_valence_edge_in_hse06_ev": 2.32, "below_conduction_edge_in_hse06_ev": 2.98, "above_valence_edge_in_r2scan_ev": 1.19}, {"charges": "−1/−2", "above_valence_edge_in_hse06_ev": 1.21, "below_conduction_edge_in_hse06_ev": 4.08, "above_valence_edge_in_r2scan_ev": 0.54}, {"charges": "0/−2", "above_valence_edge_in_hse06_ev": 1.77, "below_conduction_edge_in_hse06_ev": 3.53, "above_valence_edge_in_r2scan_ev": 0.86}], "vertical_levels": [{"from_charge": "+1", "to_charge": "0", "above_valence_edge_in_hse06_ev": 2.46, "below_conduction_edge_in_hse06_ev": 2.84}, {"from_charge": "0", "to_charge": "+1", "above_valence_edge_in_hse06_ev": -0.36, "below_conduction_edge_in_hse06_ev": 5.66, "notes_on_hse06": ["Here it lies within the valence band."]}, {"from_charge": "−1", "to_charge": "−2", "above_valence_edge_in_hse06_ev": 3.52, "below_conduction_edge_in_hse06_ev": 1.77}, {"from_charge": "−2", "to_charge": "−1", "above_valence_edge_in_hse06_ev": 0.05, "below_conduction_edge_in_hse06_ev": 5.24}], "u_by_charge_in_hse06_ev": {"0": 1.48, "−1": -1.1}, "states_in_hse06": [{"charge": "+1", "unpaired_electrons": 1, "carriers": "on or beside the defect", "lowest_of_the_charges_tried_at_fermi_levels": "below 0.84 eV", "formation_energy_in_hse06_ev": -0.42, "formation_energy_in_r2scan_ev": 0.16, "correction_included_in_hse06_ev": 0.18, "bonds_of_the_added_O": "O at 1.31, La at 2.50, La at 2.51, La at 2.69 Å", "O_atoms_that_moved_over_1.2_angstrom_and_may_have_moved_the_defect": 1, "new_bonds_between_anions": ["O100–O106 at 1.31 Å"], "atoms_with_most_spin": [{"atom": "O106", "spin": 0.48}, {"atom": "O100", "spin": 0.46, "from_the_added_atom_angstrom": 1.3, "bonds": "O at 1.31, La at 2.52, La at 2.54, La at 2.69 Å"}], "other_minima": [{"uncorrected_energy_over_this_in_hse06_ev": 0.08, "unpaired_electrons": 1}], "unpaired_electrons_tried_in_either_method": [1, 3], "starts": {"HSE06": 2, "r²SCAN": 31}, "largest_force_ev_per_angstrom": 0.015, "relaxed_positions_of_atoms_that_moved_over_0.15_angstrom": {"Al9": [10.94, 6.77, 10.87], "La30": [2.38, 4.81, 9.65], "La33": [8.47, 9.62, 1.08], "La37": [5.24, 7.42, 0.21], "La38": [5.98, 2.9, 10.6], "La39": [1.07, 8.62, 0.45], "La42": [3.53, 4.8, 2.43], "O49": [9.02, 5.91, -0.55], "O58": [3.92, 8.91, 11.58], "O59": [9.78, 11.42, 0.12], "O61": [10.75, 8.44, 11.47], "O65": [6.24, 9.31, 0.93], "O74": [3.27, 7.0, 9.37], "O79": [5.06, 2.45, 1.25], "O88": [11.78, 4.1, 9.38], "O94": [6.8, 5.0, 11.52], "O100": [3.23, 5.65, 0.07], "O104": [3.42, 4.67, 6.89], "O106": [3.9, 4.31, 11.56]}}, {"charge": "0", "unpaired_electrons": 0, "carriers": "on or beside the defect", "lowest_of_the_charges_tried_at_fermi_levels": "above 0.84 eV and below 1.77 eV", "formation_energy_in_hse06_ev": 0.42, "formation_energy_in_r2scan_ev": 0.36, "bonds_of_the_added_O": "O at 1.44, La at 2.37, La at 2.38, La at 2.51 Å", "O_atoms_that_moved_over_1.2_angstrom_and_may_have_moved_the_defect": 1, "new_bonds_between_anions": ["O100–O106 at 1.44 Å"], "other_minima": [{"uncorrected_energy_over_this_in_hse06_ev": 0.22, "unpaired_electrons": 0}], "unpaired_electrons_tried_in_either_method": [0, 2], "starts": {"HSE06": 4, "r²SCAN": 36}, "largest_force_ev_per_angstrom": 0.016, "relaxed_positions_of_atoms_that_moved_over_0.15_angstrom": {"Al9": [10.93, 6.78, 10.86], "La33": [8.42, 9.62, 1.07], "La37": [5.17, 7.36, 0.18], "La38": [5.93, 2.95, 10.62], "La39": [1.05, 8.63, 0.44], "O49": [9.03, 5.88, -0.56], "O58": [3.89, 8.93, 11.58], "O59": [9.77, 11.42, 0.12], "O61": [10.71, 8.44, 11.47], "O65": [6.21, 9.31, 0.92], "O74": [3.27, 7.02, 9.38], "O77": [0.41, 7.27, 8.91], "O79": [5.09, 2.42, 1.27], "O88": [11.83, 4.12, 9.4], "O89": [1.49, 2.53, 10.93], "O100": [3.3, 5.66, 0.11], "O106": [3.96, 4.18, 11.56]}}, {"charge": "−1", "unpaired_electrons": 1, "carriers": "on or beside the defect", "formation_energy_in_hse06_ev": 2.74, "formation_energy_in_r2scan_ev": 1.55, "correction_included_in_hse06_ev": 0.04, "bonds_of_the_added_O": "Al at 1.81, La at 2.43, La at 2.52, La at 3.02 Å", "O_atoms_that_moved_over_1.2_angstrom_and_may_have_moved_the_defect": 1, "atoms_with_most_spin": [{"atom": "O89", "spin": 0.49, "from_the_added_atom_angstrom": 2.2, "bonds": "Al at 1.77, La at 2.47, La at 2.53 Å"}, {"atom": "O106", "spin": 0.47}], "unpaired_electrons_tried_in_either_method": [1], "starts": {"HSE06": 1, "r²SCAN": 35}, "largest_force_ev_per_angstrom": 0.026, "relaxed_positions_of_atoms_that_moved_over_0.15_angstrom": {"La30": [2.62, 4.95, 9.9], "La32": [2.47, 1.35, 9.37], "O49": [9.17, 5.64, -0.63], "O50": [0.78, 5.34, 6.28], "O72": [4.0, 3.03, 8.84], "O89": [0.92, 1.94, 11.19], "O100": [3.6, 5.42, 0.02], "O104": [3.68, 4.78, 6.63], "O106": [2.85, 2.96, 11.27]}}, {"charge": "−2", "unpaired_electrons": 0, "lowest_of_the_charges_tried_at_fermi_levels": "above 1.77 eV", "formation_energy_in_hse06_ev": 3.95, "formation_energy_in_r2scan_ev": 2.09, "correction_included_in_hse06_ev": 0.25, "bonds_of_the_added_O": "Al at 1.79, La at 2.37, La at 2.52, La at 2.77, La at 3.05 Å", "O_atoms_that_moved_over_1.2_angstrom_and_may_have_moved_the_defect": 2, "unpaired_electrons_tried_in_either_method": [0], "starts": {"HSE06": 2, "r²SCAN": 20}, "largest_force_ev_per_angstrom": 0.022, "relaxed_positions_of_atoms_that_moved_over_0.15_angstrom": {"Al5": [10.16, 1.22, 1.43], "Al9": [10.93, 6.76, 10.89], "Al11": [1.47, 2.42, 0.94], "Al16": [11.28, 4.35, 8.0], "La24": [10.93, 3.31, 4.46], "La25": [10.23, 2.32, 10.24], "La30": [2.65, 4.95, 9.99], "La32": [2.38, 1.44, 9.47], "La33": [8.33, 9.74, 1.07], "La37": [5.03, 7.39, 0.11], "La38": [5.76, 2.99, 10.6], "O44": [9.12, 0.18, 2.63], "O46": [10.57, 2.86, 7.42], "O49": [9.07, 5.8, -0.58], "O50": [0.85, 5.34, 6.42], "O52": [4.04, 0.17, 10.44], "O54": [11.41, 1.58, 2.86], "O58": [3.83, 9.1, 11.54], "O59": [9.52, 11.39, 0.01], "O61": [10.67, 8.43, 11.48], "O65": [6.09, 9.45, 0.92], "O72": [3.93, 3.01, 8.76], "O88": [12.01, 3.91, 9.53], "O89": [0.73, 1.68, 11.45], "O94": [6.84, 4.97, 11.48], "O95": [2.52, 5.81, 4.19], "O100": [3.44, 5.75, 0.13], "O104": [3.75, 4.78, 6.54], "O106": [3.07, 3.02, 11.3]}}]}